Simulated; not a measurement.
{"formula": "Sr3Cu4Ga4", "space_group": "I-43m", "property": "relaxed structure and formation energy", "method": {"name": "r²SCAN", "program": "dft", "known_error": "On alloys and other crystals with few anions or none in our tests, it missed measured formation enthalpies by 0.05 eV per atom and volumes by 1.5% on average. Its competing phases and elements may have used any of our builds. Put on one zero, their energies agreed within 0.13 meV per atom in nine of ten, but about one magnetic run in fifty ended in another state."}, "notes": ["A learned potential took the relaxation's first steps, and DFT finished it. No distortion of lower symmetry was looked for, except any that an order of spins or orbitals brings, so the crystal may be unstable against one.", "The hull is built from a list of measured and predicted phases of these elements, in the same method. Most of those were relaxed by a learned potential and then loosely by DFT, which in a few left the potential's cell as it was.", "In our tests the cohesive energies of 22 transition metals missed by 0.4 eV per atom on average, and a compound carries its elements' errors in proportion.", "The states at the Fermi level are averaged over about 0.1 eV.", "The formation energy is relative to fcc Sr (ferromagnetic in r²SCAN, unlike the real metal; the moments lower that metal by about 8 meV per Sr atom), fcc Cu and α-Ga.", "Our list of phases has no other structure of this formula, so none was compared."], "structure": {"cell": {"a": 7.686}, "sites": [["Sr", "6b", 0, 0.5, 0.5], ["Cu", "8c", 0.1219, 0.1219, 0.1219], ["Ga", "8c", 0.3025, 0.3025, 0.3025]], "relaxed_in": "r²SCAN", "before_relaxation": {"source": "a calculated one from the Alexandria database", "space_group": "I-43m", "cell": {"a": 7.766}, "sites": [["Sr", "6b", 0, 0.5, 0.5], ["Cu", "8c", 0.1215, 0.1215, 0.1215], ["Ga", "8c", 0.3014, 0.3014, 0.3014]]}}, "values": {"formation_energy_eV_per_atom": -0.298, "energy_above_hull_meV_per_atom": 69, "cohesive_energy_eV_per_atom": 3.24, "band_gap_eV": 0.0, "states_at_fermi_level_per_eV_per_atom": 0.56, "unenhanced_sommerfeld_coefficient_mJ_per_K2_per_mol_of_atoms": 1.32, "density_g_per_cm3": 5.82, "volume_Å3_per_atom": 20.64, "magnetic_order": "none", "dimensions_of_bonding": 3, "is_polar": false, "nearest_neighbours_Å": {"Cu–Ga": 2.4, "Sr–Ga": 3.16}, "neighbours": {"Sr": "8 Ga (4 at 3.16 and 4 at 3.62 Å), 4 Cu at 3.19 Å and 4 Sr at 3.84 Å", "Cu": "4 Ga (1 at 2.40 and 3 at 2.59 Å), 3 Cu at 2.65 Å and 3 Sr at 3.19 Å", "Ga": "4 Cu (1 at 2.40 and 3 at 2.59 Å) and 6 Sr (3 at 3.16 and 3 at 3.62 Å)"}, "lowest_mixture_of_other_formulas": [{"formula": "SrCu2Ga", "space_group": "R-3m", "share_of_atoms": 0.727, "formation_energy_eV_per_atom": -0.279, "structure_is_from": "the Materials Project"}, {"formula": "SrGa2", "space_group": "P6/mmm", "share_of_atoms": 0.273, "formation_energy_eV_per_atom": -0.602, "structure_is_from": "the Materials Project"}], "energy_above_that_mixture_meV_per_atom": 69}, "notes_on_the_results": {"notes": ["No lower state came from starting with parallel spins."]}, "run_times": {"relaxation_and_ground_state": ["The learned potential PET-MAD, first guess at the structure, which DFT may not use (11 atoms): 10 s on 4 vCPUs (AMD EPYC).", "r²SCAN single point, 5 runs (11 atoms): from 15 s (6×6×6 k-mesh, light settings) to 33 s (8×8×8 k-mesh) on 4 vCPUs (Intel Xeon), summing to 2.0 min.", "r²SCAN relaxation (11 atoms, 6×6×6 k-mesh, 4 steps): 26 s on 4 vCPUs (Intel Xeon).", "r²SCAN single point with band energies (11 atoms, 6×6×6 k-mesh, bands at 50 k-points): 44 s on 4 vCPUs (Intel Xeon).", "Together these used 14 vCPU-minutes."]}}